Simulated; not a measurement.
{"formula": "LiZnSb", "space_group": "F-43m", "property": "relaxed structure and formation energy", "method": {"name": "r²SCAN", "program": "dft", "known_error": "On compounds other than oxides and halides in our tests, it missed measured formation enthalpies by 0.06 eV per atom and volumes by 1.6% on average. Its competing phases and elements may have used one too. Put on one zero, their energies agreed within 0.13 meV per atom in nine of ten, but about one magnetic run in fifty ended in another state."}, "notes": ["A learned potential took the relaxation's first steps, and DFT finished it. No distortion of lower symmetry was looked for, except any that an order of spins or orbitals brings, so the crystal may be unstable against one.", "The values with spin–orbit coupling rest on a further run, with no atom moved. All the others leave it out.", "The hull is built from a list of measured and predicted phases of these elements, in the same method. Most of those were relaxed by a learned potential and then loosely by DFT, which in a few left the potential's cell as it was.", "The formation energy is relative to bcc Li, hcp Zn and rhombohedral Sb.", "The relaxed crystal is itself among the listed phases, one from the Materials Project.", "The gap in r²SCAN is typically 20 to 30% too narrow, by our tests.", "With spin–orbit coupling a gap in r²SCAN is usually too narrow, so it needn't be nearer the real one than the gap without."], "values": {"formation_energy_eV_per_atom": -0.446, "energy_above_hull_meV_per_atom": 10, "cohesive_energy_eV_per_atom": 2.31, "band_gap_eV": 1.23, "gap_is_direct": true, "least_direct_gap_eV": 1.23, "density_g_per_cm3": 5.05, "volume_Å3_per_atom": 21.28, "magnetic_order": "none", "formation_energy_with_spin_orbit_eV_per_atom": -0.445, "band_gap_with_spin_orbit_eV": 1.02, "least_direct_gap_with_spin_orbit_eV": 1.02, "dimensions_of_bonding": 3, "is_polar": false, "nearest_neighbours_Å": {"Li–Sb": 2.75, "Zn–Sb": 2.75}, "neighbours": {"Li": "4 Sb at 2.75 Å and 6 Zn at 3.17 Å", "Zn": "4 Sb at 2.75 Å and 6 Li at 3.17 Å", "Sb": "4 Zn at 2.75 Å and 4 Li at 2.75 Å"}, "lowest_mixture_of_other_formulas": [{"formula": "Li4Zn5Sb5", "space_group": "R3m", "share_of_atoms": 0.851, "formation_energy_eV_per_atom": -0.374, "structure_is_by_analogy": true}, {"formula": "Li3Sb", "space_group": "P6_3/mmc", "share_of_atoms": 0.117, "formation_energy_eV_per_atom": -0.742, "structure_is_from": "the Materials Project"}, {"formula": "LiZn13", "space_group": "Fm-3c", "share_of_atoms": 0.032, "formation_energy_eV_per_atom": -0.066, "structure_is_from": "the Materials Project"}], "energy_above_that_mixture_meV_per_atom": -38}, "measured": ["Measured on LiZnSb (GaGeLi type, P63mc): density 5.222 g/cm³."], "structure": {"cell": {"a": 6.344}, "sites": [["Li", "4a", 0, 0, 0], ["Zn", "4b", 0.5, 0.5, 0.5], ["Sb", "4c", 0.25, 0.25, 0.25]], "relaxed_in": "r²SCAN", "before_relaxation": {"source": "a calculated one from the Materials Cloud three-dimensional crystals database, as copied in the data set Massive Atomic Diversity", "space_group": "F-43m", "cell": {"a": 6.296}, "sites": [["Li", "4a", 0, 0, 0], ["Zn", "4b", 0.5, 0.5, 0.5], ["Sb", "4c", 0.25, 0.25, 0.25]]}}, "notes_on_the_results": {"notes": ["The crystal lies 10 meV per atom above another structure of this formula, one from Alexandria in space group F-43m too but with its atoms arranged differently. That structure has a formation energy of −0.456 eV per atom and 20.3 Å³ per atom, and is listed with 3 atoms in its primitive cell. On its own mesh of k-points, that structure's gap is 0.9 eV in r²SCAN (a full calculation, which looks between those k-points, may find it up to 1 eV narrower, or closed).", "Another structure of this formula, one from the Materials Project in space group P6_3mc, lies 6 meV per atom below the crystal.", "No moments survive from a start with parallel spins.", "The band gap is direct, at Γ. The conduction bands are as low at X, to within 0.01 eV."]}, "run_times": {"relaxation_and_ground_state": ["r²SCAN single point, 3 runs (3 atoms): from 4 s (5×5×5 k-mesh, spin-polarised) to 4 s (5×5×5 k-mesh) on 4 vCPUs (AMD EPYC), summing to 12 s.", "r²SCAN relaxation (3 atoms, 5×5×5 k-mesh, 4 steps): 5 s on 4 vCPUs (AMD EPYC).", "r²SCAN single point with band energies, 2 runs (3 atoms, 5×5×5 k-mesh): 4 s (bands at 47 k-points) and 5 s (bands at 15 k-points) on 4 vCPUs (AMD EPYC).", "r²SCAN+SOC single point with band energies, 2 runs (3 atoms, 5×5×5 k-mesh): 5 s (with a search for the band edges over many further k-points) and 6 s (bands at 7 k-points) on 4 vCPUs (AMD EPYC).", "Together these used 2.5 vCPU-minutes."]}}